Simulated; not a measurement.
{"formula": "Fe3Ga", "space_group": "Pm-3m", "property": "core-level shift in X-ray photoemission", "of": {"line": "Ga 2p", "reference": "gallium, in space group 64"}, "method": {"name": "r²SCAN without spin–orbit coupling, with a core electron lifted to the Fermi level on one atom in a supercell of 64 atoms, and the valence electrons relaxed (ΔSCF). Our own script subtracts the reference crystal's result", "program": "VASP 6.6.1", "known_error": "Our only tests on magnets were ten lines of Fe, Co, Ni, NiO, Co₃Sn₂S₂, CuBi₂O₄ and VN (to which r²SCAN gives moments), of which divalent Cu's lay 1.5 eV below the measured one, and the others from 0.7 below to 0.4 above, while in ionic oxides without moments most lines were about 1 eV too high."}, "notes": ["A positive shift is a higher binding energy than the reference's. The initial-state part is from the level's depth in the ground state, and the screening part is positive where the hole is screened less well than in the reference. Satellites, vibrations and surfaces are left out.", "The level's depth is from the crystal's own cell, and the screening part from two runs of the supercell with the same settings, with the hole and without. There the hole's atom is a species of its own, and the others may have softer PAW files.", "The reference was calculated at its measured structure.", "The remaining notes are on the crystal's structure and ground state.", "r²SCAN can give a metal moments that are too large, or that the real one lacks, and can choose the wrong order."], "caution": "The crystal's structure or ground state is in some doubt; see the notes after the results.", "structure": {"cell": {"a": 3.642}, "sites": [["Fe", "3c", 0, 0.5, 0.5], ["Ga", "1a", 0, 0, 0]], "relaxed_in": "r²SCAN", "starting_structure": "a measured one from the Crystallography Open Database"}, "values": {"binding_energy_from_the_fermi_level_eV": 1116.05, "binding_energy_shift_eV": -0.35, "initial_state_part_eV": -0.38, "screening_part_eV": 0.03, "counted_from": "the Fermi level", "reference_counted_from": "the Fermi level"}, "ground_state": {"method": "r²SCAN", "program": "our DFT code", "energy_above_hull_meV_per_atom": 0, "magnetic_order": "ferromagnetic"}, "notes_on_the_results": {"notes": ["The spins were started in the crystal's ferromagnetic order. The reference, gallium, is calculated with no moments allowed, so any shift includes what the moments themselves do.", "The remaining notes are on the crystal's structure and ground state.", "Only estimates put some other structures of this formula higher, so one may still be lower. They rest partly on a stored DFT result in our DFT code's r²SCAN, and partly on a structure that a learned potential relaxed, and DFT didn't."]}, "run_times": {"this_property": ["VASP, r²SCAN ground state with its core levels, 2 runs (4 atoms): 92 s (4,394 k-points, spin-polarised) and 2.0 min (2,700 k-points) on 16 vCPUs (AMD EPYC).", "VASP, r²SCAN ΔSCF core-level binding energy from a ground state and a core-hole run, 2 runs: 2.7 min (32 atoms, 36 k-points) and 14 min (64 atoms, 3×3×3 k-mesh, spin-polarised) on 16 vCPUs (AMD EPYC).", "Together these used 5.5 vCPU-hours.", "Its runs, timed or not, include those on its reference."]}}